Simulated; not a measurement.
{"formula": "SrCeI4", "space_group": "C2/c", "property": "a calculation that gave no result", "of": {"calculation": "the phonons' Boltzmann equation", "settings": {"functional": "r2SCAN+U", "temperature": 300, "grain": 100}}, "method": {"name": "the phonons' Boltzmann equation, for the crystal as relaxed in r²SCAN+U (U = 1 eV on Ce)", "program": "dft"}, "notes": ["The remaining notes are on the crystal's structure and ground state.", "r²SCAN+U can choose the wrong magnetic order, or give one to a crystal that really has none."], "caution": "The crystal's structure or ground state is in some doubt; see the notes after the results.", "structure": {"cell": {"a": 10.352, "b": 15.007, "c": 7.533, "beta": 124.67}, "sites": [["Sr", "4e", 0, 0.1356, 0.25], ["Ce", "4e", 0, 0.5012, 0.25], ["I", "8f", 0.1233, 0.3223, 0.5884], ["I", "8f", 0.1943, 0.0614, 0.7611]], "relaxed_in": "r²SCAN+U (U = 1 eV on Ce)", "starting_structure": "a measured one from the Crystallography Open Database"}, "ground_state": {"method": "r²SCAN+U", "program": "dft", "energy_above_hull_meV_per_atom": 0, "magnetic_order": "antiferromagnetic", "kind_of_order_is_decided_in_this_method": false}, "notes_on_the_results": {"notes": ["The conductivity isn't settled, since the calculation of too many of the first displaced supercells failed.", "The remaining notes are on the crystal's structure and ground state.", "The magnetic order is undecided, since the lowest states are too close to rank with confidence.", "An order of the f orbitals shifts atoms by up to 0.01 Å, which is averaged out in the structure that is given.", "The crystal comes out as a metal with its U, which suits insulators: a U favours moments, and an order of charges or orbitals that would open a gap can be missed."]}, "run_times": {"this_calculation": ["Drawing of randomly displaced supercells: 2 s on 4 vCPUs (Intel Xeon).", "r²SCAN+U single point, with its SCF unconverged, 6 runs (spin-polarised): from 60 min (72 atoms, 12 k-points) to 6.7 h (120 atoms, 2×2×2 k-mesh) on 32 vCPUs, summing to 21 h.", "r²SCAN+U single point, out of memory, 2 runs (120 atoms, 2×2×2 k-mesh, spin-polarised): 94 s to 1.7 min each on 32 vCPUs (Intel Xeon).", "r²SCAN+U single point, 2 runs (72 atoms, 12 k-points, spin-polarised): 4.5 to 6.1 h each on 32 vCPUs.", "Together these used 1027 vCPU-hours."]}}